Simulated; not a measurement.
{"formula": "CaEuNCl", "space_group": "R3m", "property": "Bader charges", "method": {"name": "r²SCAN, with Bader's analysis of the density", "program": "our DFT code", "known_error": "In our tests on over 100 crystals, our DFT code's and VASP's mean charges of an element differed by 0.01 e in the median, and by about 0.3 e at most, in perchlorates, where our DFT code's match a calculation with all the electrons."}, "notes": ["A Bader charge is not an oxidation state: in a salt it's usually smaller, and in an alloy it also counts how the atoms share the space.", "Our own script averages the atoms' charges, and gives any maximum of the density on a bond between two like atoms of a non-metal or metalloid to those atoms.", "The remaining notes are on the crystal's structure and ground state.", "r²SCAN can make the volume of a compound of divalent Eu 5% too small.", "r²SCAN puts europium's filled 4f states too high, so the real gap may be much wider than r²SCAN's.", "r²SCAN can choose the wrong magnetic order, or give one to a crystal that really has none."], "values": {"mean_charges_e": {"Ca": 1.45, "Eu": 1.36, "N": -1.95, "Cl": -0.87}, "mean_basin_volumes_Å3": {"Ca": 13.0, "Eu": 19.9, "N": 19.2, "Cl": 28.0}}, "structure": {"cell": {"a": 3.69, "c": 20.38}, "sites": [["Ca", "3a", 0, 0, 0], ["Eu", "3a", 0, 0, 0.4598], ["N", "3a", 0, 0, 0.7288], ["Cl", "3a", 0, 0, 0.2362]], "relaxed_in": "r²SCAN", "starting_structure": "a calculated one from the Open Quantum Materials Database"}, "ground_state": {"method": "r²SCAN", "program": "our DFT code", "energy_above_hull_meV_per_atom": 10, "magnetic_order": "ferromagnetic"}, "run_times": {"this_property": ["Our DFT code, r²SCAN single point with Bader charges (4 atoms, 512 k-points, spin-polarised): 58 s on 4 vCPUs (Intel Xeon)."]}}